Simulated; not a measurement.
{"formula": "Zr2RhAs", "space_group": "P2_1/m", "property": "relaxed structure and formation energy", "method": {"name": "r²SCAN", "program": "dft", "known_error": "On compounds other than oxides and halides in our tests, it missed measured formation enthalpies by 0.06 eV per atom and volumes by 1.6% on average. Its competing phases and elements may have used any of our builds. Put on one zero, their energies agreed within 0.13 meV per atom in nine of ten, but about one magnetic run in fifty ended in another state."}, "notes": ["A learned potential took the relaxation's first steps, and DFT finished it. No distortion of lower symmetry was looked for, except any that an order of spins or orbitals brings, so the crystal may be unstable against one.", "The hull is built from a list of measured and predicted phases of these elements, in the same method. Most of those were relaxed by a learned potential and then loosely by DFT, which in a few left the potential's cell as it was.", "In our tests the cohesive energies of 22 transition metals missed by 0.4 eV per atom on average, and a compound carries its elements' errors in proportion.", "The states at the Fermi level are averaged over about 0.1 eV.", "A label such as Zr1 counts that element's sites, in the structure's order.", "The formation energy is relative to ω-Zr (lower in r²SCAN than its usual form), fcc Rh and black As (not its usual form).", "Our list of phases has no other structure of this formula, so none was compared."], "values": {"formation_energy_eV_per_atom": -1.036, "energy_above_hull_meV_per_atom": 65, "cohesive_energy_eV_per_atom": 5.96, "band_gap_eV": 0.0, "states_at_fermi_level_per_eV_per_atom": 0.71, "unenhanced_sommerfeld_coefficient_mJ_per_K2_per_mol_of_atoms": 1.67, "density_g_per_cm3": 7.93, "volume_Å3_per_atom": 18.85, "magnetic_order": "none", "dimensions_of_bonding": 3, "is_polar": false, "nearest_neighbours_Å": {"Rh–As": 2.61, "Zr–Rh": 2.71, "Zr–As": 2.75}, "neighbours": {"Zr1": "4 As (1 at 2.75, 2 at 2.81 and 1 at 2.94 Å), 3 Rh (2 at 2.77 and 1 at 3.06 Å) and 7 Zr at 3.45 to 3.68 Å", "Zr2": "4 Rh (2 at 2.71, 1 at 2.74 and 1 at 3.05 Å), 3 As (2 at 2.87 and 1 at 3.03 Å) and 7 Zr at 3.36 to 3.68 Å", "Rh": "2 As at 2.61 Å and 7 Zr at 2.71 to 3.06 Å", "As": "2 Rh at 2.61 Å and 7 Zr at 2.75 to 3.03 Å"}, "shortest_distances_of_other_pairs_Å": {"Rh–Rh": 3.87}, "lowest_mixture_of_other_formulas": [{"formula": "ZrAs", "space_group": "P6_3/mmc", "share_of_atoms": 0.5, "formation_energy_eV_per_atom": -1.332, "structure_is_from": "the Materials Project"}, {"formula": "ZrRh", "space_group": "Pnma", "share_of_atoms": 0.5, "formation_energy_eV_per_atom": -0.871, "structure_is_from": "the Materials Project"}], "energy_above_that_mixture_meV_per_atom": 65}, "structure": {"cell": {"a": 5.432, "b": 3.87, "c": 7.664, "beta": 110.6}, "sites": [["Zr", "2e", 0.2, 0.25, 0.4185], ["Zr", "2e", 0.7303, 0.25, 0.9368], ["Rh", "2e", 0.1313, 0.25, 0.7987], ["As", "2e", 0.6224, 0.25, 0.2986]], "relaxed_in": "r²SCAN", "before_relaxation": {"source": "a calculated one from the Alexandria database", "space_group": "P2_1/m", "cell": {"a": 5.459, "b": 3.908, "c": 7.659, "beta": 110.79}, "sites": [["Zr", "2e", 0.202, 0.25, 0.4199], ["Zr", "2e", 0.7298, 0.25, 0.9342], ["Rh", "2e", 0.1346, 0.25, 0.7991], ["As", "2e", 0.6219, 0.25, 0.2985]]}}, "notes_on_the_results": {"notes": ["Through its 4 As, Zr1 shares edges with 5 Zr, and corners with 14 Zr (Zr–As–Zr 76 to 157°). Through its 3 As, Zr2 shares edges with 3 Zr, and corners with 12 Zr (Zr–As–Zr 76 to 157°). That count leaves out Rh.", "No lower state came from starting with parallel or opposed spins."]}, "run_times": {"relaxation_and_ground_state": ["The learned potential PET-MAD, first guess at the structure, which DFT may not use (8 atoms): 12 s on 4 vCPUs (AMD EPYC).", "r²SCAN single point, 9 runs (8 atoms): from 10 s (240 k-points, light settings) to 33 s (240 k-points, spin-polarised, light settings) on 4 vCPUs, summing to 3.0 min.", "r²SCAN single point, 3 runs: from 9 s (8 atoms, 630 k-points) to 18 s (16 atoms, 120 k-points, spin-polarised, light settings) on 16 vCPUs (AMD EPYC), summing to 45 s.", "r²SCAN relaxation, 2 runs (8 atoms): 15 s (240 k-points, 6 steps) and 17 s (630 k-points, 4 steps) on 16 vCPUs (AMD EPYC).", "r²SCAN single point with band energies (8 atoms, 288 k-points, bands at 416 k-points): 10 s on 16 vCPUs (AMD EPYC).", "Together these used 36 vCPU-minutes."]}}